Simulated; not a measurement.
{"formula": "Y3Sc3NiTe2", "space_group": "P-62m", "property": "electric field gradients and quadrupole couplings", "method": {"name": "r²SCAN", "program": "our DFT code", "known_error": "In our tests on 74 crystals, none a known magnet or with a U, 83 quadrupole couplings lay typically 10% from the measured ones, but small ones can be far off, and in four salts with nearly degenerate d orbitals Fe's Mössbauer splittings were mostly 1.6 to 3 times too large."}, "notes": ["The gradients are for atoms at rest. Vzz is the tensor's principal value of largest size. A coupling is the size of eQVzz/h, for the isotope's tabulated quadrupole moment Q (Stone, IAEA, INDC(NDS)-0833, 2021).", "Spin–orbit coupling is left out, which can move the gradients at and beside Te. In our tests it moved some heavy elements' by next to nothing, and Bi's in Bi₂Se₃ by over half.", "The gradient at Ni is less sure than the known error says. In our repeats of gradients over 0.3 × 10²¹ V/m² that passed our other checks, our DFT code's and VASP's sizes differed by over a quarter at 17 of 48 sites of Ni and 12 of 44 of Ir, against 4% of all others.", "The gradients are those of the magnetic state, whose order, uneven filling of the orbitals or slight distortion can give a site a gradient or an asymmetry that the structure's symmetry forbids. Where it makes a site's atoms differ, the largest is given. An NQR line leaves out the hyperfine field of that order, which would split it."], "caution": "Some of these results are doubtful; see the notes after them.", "values": {"sites": {"Y": {"Vzz_1e21_V_per_m2": 5.22, "asymmetry": 0.84}, "Sc": {"Vzz_1e21_V_per_m2": -1.56, "asymmetry": 0.49, "Vzz_axis": "along c", "isotope": "45Sc", "quadrupole_coupling_size_MHz": 8.32, "highest_NQR_line_MHz": 1.74}, "Ni": {"Vzz_1e21_V_per_m2": 4.61, "asymmetry": 0.0, "isotope": "61Ni", "quadrupole_coupling_size_MHz": 18.1, "highest_NQR_line_MHz": 9.03}, "Te": {"Vzz_1e21_V_per_m2": -10.3, "asymmetry": 0.0}}}, "structure": {"cell": {"a": 7.972, "c": 3.969}, "sites": [["Y", "3f", 0.3905, 0, 0], ["Sc", "3g", 0.7726, 0, 0.5], ["Ni", "1a", 0, 0, 0], ["Te", "2d", "1/3", "2/3", 0.5]], "relaxed_in": "r²SCAN", "starting_structure": "a calculated one from the Open Quantum Materials Database"}, "ground_state": {"method": "r²SCAN", "program": "our DFT code", "energy_above_hull_meV_per_atom": 10, "magnetic_order": "ferromagnetic", "kind_of_order_is_decided_in_this_method": false}, "notes_on_the_results": {"notes": ["At Sc, a coarser mesh of k-points changes the gradient by 11%.", "At Y, Ni and Te, a coarser mesh of k-points may change the gradient by up to a quarter, or by 0.04 × 10²¹ V/m² where it is small.", "Where the asymmetry is near 1, Vzz's sign and axis say little.", "The remaining notes are on the crystal's structure and ground state.", "The magnetic order is undecided, since the lowest states are too close to rank with confidence. DFT often gives a metal weak moments that the real one lacks, so this one's may not be real."]}, "run_times": {"this_property": ["Our DFT code, r²SCAN single point with electric field gradients, 2 runs (9 atoms, spin-polarised): 88 s (1,024 k-points) and 1.9 min (2,541 k-points) on 16 vCPUs (AMD EPYC)."]}}